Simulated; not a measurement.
{"formula": "Li2PbPuCl8", "space_group": "P-1", "property": "relaxed structure and formation energy", "method": {"name": "r²SCAN+rVV10", "program": "dft", "known_error": "On compounds of Pa to Cm in our tests, with or without rVV10, it missed over 50 measured formation enthalpies by 0.07 to 0.08 eV per atom and 147 volumes by 2.2% on average."}, "notes": ["A learned potential took the relaxation's first steps, and DFT finished it. No distortion of lower symmetry was looked for, except any that an order of spins or orbitals brings, so the crystal may be unstable against one.", "The values with spin–orbit coupling rest on a further run, with no atom moved and the spins started along c. All the others leave it out. With Pa to Cm we haven't tested the coupling's effect on the formation energy against measurement, and it can differ much between functionals and between programs.", "The hull is built from a list of measured and predicted phases of these elements, in the same method. Most of those were relaxed by a learned potential and then loosely by DFT, which in a few left the potential's cell as it was.", "In our tests the cohesive energies of Th to Cm missed by up to 1 eV per atom.", "Without spin–orbit coupling, which lowers free atoms of Tl, Pb, Bi and Po, the cohesive energy is too high.", "The density takes Pu's mass number as 244.", "A label such as Cl1 counts that element's sites, in the structure's order.", "The formation energy is relative to bcc Li, fcc Pb, distorted δ-Pu (not its usual form, antiferromagnetic in r²SCAN+rVV10, unlike the real metal) and Cl₂ molecules.", "Our list of phases has no other structure of this formula, so none was compared.", "A partly filled 5f shell has several states in r²SCAN, and a calculation can end in one that is up to 0.1 eV per atom above the lowest, with another gap and another ranking of the magnetic orders.", "The moments on plutonium are the spins alone, without the orbital moment, which opposes the spin and is usually as large or larger. The real moments on plutonium, and their order, may be quite different, or they may vanish.", "Plutonium has no stable isotope, so this crystal is radioactive.", "r²SCAN+rVV10 can choose the wrong magnetic order, or give one to a crystal that really has none."], "caution": "Some of these results are doubtful; see the notes after them.", "values": {"formation_energy_eV_per_atom": -1.913, "energy_above_hull_meV_per_atom": 58, "cohesive_energy_eV_per_atom": 3.62, "band_gap_eV": 0.83, "gap_is_direct": false, "least_direct_gap_eV": 0.85, "density_g_per_cm3": 3.86, "volume_Å3_per_atom": 26.82, "magnetic_order": "ferromagnetic", "kind_of_order_is_decided_in_this_method": false, "net_moment_μB_per_formula_unit": 4.0, "formation_energy_with_spin_orbit_eV_per_atom": -1.897, "band_gap_with_spin_orbit_eV": 0.92, "dimensions_of_bonding": 3, "is_polar": false, "nearest_neighbours_Å": {"Li–Cl": 2.32, "Pu–Cl": 2.57, "Pb–Cl": 2.82}, "neighbours": {"Li": "4 Cl at 2.32 to 2.44 Å [LiCl₄, with angles of 97 to 132°]", "Pb": "6 Cl (2 at 2.82, 2 at 2.91 and 2 at 2.96 Å) [PbCl₆ octahedron, angles 75 to 105°]", "Pu": "6 Cl (2 at 2.57, 2 at 2.59 and 2 at 2.67 Å) [PuCl₆ octahedron, angles 85 to 95°]", "Cl1": "1 Pu at 2.59 Å and 1 Pb at 2.91 Å", "Cl2": "1 Li at 2.44 Å, 1 Pu at 2.67 Å and 1 Pb at 2.96 Å", "Cl3": "1 Li at 2.37 Å and 1 Pu at 2.57 Å", "Cl4": "2 Li at 2.32 and 2.33 Å (83° apart) and 1 Pb at 2.82 Å"}, "shortest_distances_of_other_pairs_Å": {"Li–Li": 3.08}, "lowest_mixture_of_other_formulas": [{"formula": "PuCl4", "space_group": "C2/c", "share_of_atoms": 0.417, "formation_energy_eV_per_atom": -2.151, "structure_is_by_analogy": true}, {"formula": "LiCl", "space_group": "Fm-3m", "share_of_atoms": 0.333, "formation_energy_eV_per_atom": -2.126, "structure_is_from": "the Materials Project"}, {"formula": "PbCl2", "space_group": "Pnma", "share_of_atoms": 0.25, "formation_energy_eV_per_atom": -1.464, "structure_is_from": "the Materials Project"}], "energy_above_that_mixture_meV_per_atom": 58}, "structure": {"cell": {"a": 6.249, "b": 6.489, "c": 8.521, "alpha": 71.68, "beta": 89.56, "gamma": 79.32}, "sites": [["Li", "2i", 0.4585, 0.3549, 0.1743], ["Pb", "1a", 0, 0, 0], ["Pu", "1b", 0, 0, 0.5], ["Cl", "2i", 0.1241, 0.2284, 0.6709], ["Cl", "2i", 0.0949, 0.2639, 0.2083], ["Cl", "2i", 0.3801, 0.751, 0.5549], ["Cl", "2i", 0.423, 0.7357, 0.0602]], "relaxed_in": "r²SCAN+rVV10", "before_relaxation": {"source": "a calculated one from the Alexandria database", "space_group": "P-1", "cell": {"a": 6.587, "b": 6.919, "c": 8.559, "alpha": 72.07, "beta": 89.76, "gamma": 79.26}, "sites": [["Li", "2i", 0.4612, 0.3587, 0.1756], ["Pb", "1a", 0, 0, 0], ["Pu", "1b", 0, 0, 0.5], ["Cl", "2i", 0.1231, 0.2132, 0.6704], ["Cl", "2i", 0.1311, 0.2252, 0.2186], ["Cl", "2i", 0.3524, 0.75, 0.561], ["Cl", "2i", 0.391, 0.7233, 0.0532]]}}, "notes_on_the_results": {"notes": ["The lowest orders that were compared lie within 1 meV per magnetic atom of each other, so in this method the crystal would order only below about 10 K, if at all, unless other pairs of spins couple more strongly.", "Through its 4 Cl, Li shares an edge with 1 Li, and corners with 3 Pb and 2 Pu. Through its 6 Cl, Pb shares edges with 2 Pu, and corners with 6 Li. Through its 6 Cl, Pu shares edges with 2 Pb, and corners with 4 Li.", "The magnetic order is undecided, since the lowest states are too close to rank with confidence.", "The gap depends on the order: in r²SCAN+rVV10 and on the same k-points, another state, with opposed spins and no net moment, has a gap that is 0.10 eV wider.", "The band gap is indirect, from the zone-boundary point k = (0, 0, 0.5) to the zone-boundary point k = (0, 0.5, 0). Both edges of the gap belong to the majority spin. The least direct gap within one spin lies at the zone-boundary point k = (0, 0, 0.5). r²SCAN puts the filled 5f levels of plutonium too high and the empty ones too low, so the real gap may be much wider than r²SCAN's, as it was by 1.5 to 2 eV in our tests of three dioxides. Here k is in the reciprocal axes of the conventional cell.", "Spin–orbit coupling changes the gap by at most a third, and on average narrows the direct gaps by under a third of the least one, so the bands are taken not to be inverted by it."]}, "run_times": {"relaxation_and_ground_state": ["The learned potential PET-OMat, first guess at the structure, which DFT may not use (12 atoms): 6 s on 4 vCPUs (AMD EPYC).", "r²SCAN+rVV10 single point, 16 runs (spin-polarised): from 26 s (12 atoms, 48 k-points, light settings) to 2.5 min (24 atoms, 60 k-points) on 16 vCPUs, summing to 19 min.", "r²SCAN+rVV10 relaxation, 2 runs (12 atoms, spin-polarised): 1.7 min (72 k-points, 2 steps) and 1.9 min (36 k-points, 9 steps) on 16 vCPUs.", "r²SCAN+rVV10 single point with band energies, 4 runs (12 atoms, spin-polarised): from 83 s (45 k-points, bands at 19 k-points) to 2.2 min (120 k-points, bands at 30 k-points) on 16 vCPUs, summing to 7.7 min.", "r²SCAN+rVV10+SOC single point with band energies, 2 runs (12 atoms, 45 k-points): 3.1 min (bands at 19 k-points) and 7.5 min (with a search for the band edges over many further k-points) on 16 vCPUs (Intel Xeon).", "Together these used 11 vCPU-hours."]}}